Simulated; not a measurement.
{"formula": "ZnMoO4", "space_group": "P2/c", "property": "Seebeck coefficient against doping and temperature", "of": {"carriers": "holes"}, "method": {"name": "Boltzmann equation at a constant relaxation time, on r²SCAN's bands with spin–orbit coupling", "program": "The DFT code and BoltzTraP2 26.3.1"}, "notes": ["BoltzTraP2 interpolated the bands from 366 k-points that symmetry leaves distinct, and misses further points near the edges by about 1 meV.", "Each mass is that of one parabolic band with as many holes and the same conductivity or Seebeck coefficient.", "The values without an axis are for grains of all orientations side by side. In so low a symmetry the axes are the conductivity's principal ones, which are found anew at each doping and temperature.", "While one sign of carrier conducts, the coefficient depends on how the relaxation time changes with energy, and not on its length. The second set of values has scattering in proportion to the density of states, which in doped crystals missed measurements by more, nearly always falling short, and sometimes had the wrong sign.", "Doping only moves the Fermi level in the static crystal's bands, which is crude at 10²¹ per cm³. Phonon drag and polarons are left out, and whether the crystal can be so doped or so heated isn't calculated.", "The remaining notes are on the crystal's structure and ground state.", "The gap in r²SCAN is typically 20 to 30% too narrow, by our tests."], "caution": "Some of these results are doubtful; see the notes after them.", "values": {"net_doping_per_cm3": [1e+18, 1e+19, 1e+20, 1e+21], "seebeck_coefficient_microvolt_per_K": {"300 K": [748, 550, 354, 166], "600 K": [815, 617, 418, 221], "900 K": [849, 650, 452, 254]}, "seebeck_coefficient_with_scattering_by_density_of_states_microvolt_per_K": {"300 K": [682, 484, 290, 122], "600 K": [775, 577, 379, 187], "900 K": [819, 620, 422, 226]}, "seebeck_coefficient_by_axis_microvolt_per_K": {"best conducting": {"300 K": [741, 543, 346, 159], "600 K": [807, 608, 410, 214], "900 K": [841, 643, 445, 247]}, "second": {"300 K": [752, 554, 357, 170], "600 K": [819, 620, 422, 224], "900 K": [852, 654, 455, 257]}, "third": {"300 K": [762, 564, 367, 176], "600 K": [827, 628, 430, 232], "900 K": [858, 660, 462, 263]}}, "conductivity_over_relaxation_time_1e18_per_ohm_m_s": {"300 K": [0.011, 0.11, 1.1, 11], "600 K": [0.0089, 0.089, 0.89, 8.4], "900 K": [0.0071, 0.071, 0.7, 6.7]}, "conductivity_over_relaxation_time_by_axis_1e18_per_ohm_m_s": {"best conducting": {"300 K": [0.017, 0.17, 1.6, 15], "600 K": [0.012, 0.12, 1.2, 11], "900 K": [0.0093, 0.093, 0.92, 8.8]}, "second": {"300 K": [0.011, 0.11, 1.1, 10], "600 K": [0.0087, 0.087, 0.87, 8.3], "900 K": [0.007, 0.07, 0.7, 6.7]}, "third": {"300 K": [0.0068, 0.068, 0.68, 6.8], "600 K": [0.0059, 0.059, 0.59, 5.7], "900 K": [0.0049, 0.049, 0.49, 4.8]}}, "fermi_level_below_the_valence_band_top_eV": {"300 K": [-0.16, -0.1, -0.04, 0.03], "600 K": [-0.38, -0.26, -0.14, -0.01], "900 K": [-0.62, -0.44, -0.26, -0.07]}, "conductivity_mass_in_electron_masses": {"300 K": [2.5, 2.5, 2.5, 2.6], "600 K": [3.2, 3.2, 3.2, 3.3], "900 K": [4.0, 4.0, 4.0, 4.2]}, "seebeck_mass_in_electron_masses": {"300 K": [7.2, 7.2, 7.2, 7.1], "600 K": [6.0, 6.0, 6.0, 5.8], "900 K": [5.2, 5.2, 5.2, 5.0]}, "highest_power_factor_over_relaxation_time_1e10_W_per_m_K2_s": {"300 K": 30, "600 K": 41, "900 K": 43}, "doping_at_that_power_factor_per_cm3": {"300 K": 1e+21, "600 K": 1e+21, "900 K": 1e+21}, "seebeck_coefficient_at_that_power_factor_microvolt_per_K": {"300 K": 166, "600 K": 221, "900 K": 254}, "gap_of_these_bands_eV": 2.52}, "structure": {"cell": {"a": 4.677, "b": 5.742, "c": 4.869, "beta": 90.12}, "sites": [["Zn", "2e", 0, 0.1873, 0.25], ["Mo", "2f", 0.5, 0.6898, 0.25], ["O", "4g", 0.2444, 0.1233, 0.5942], ["O", "4g", 0.2825, 0.3945, 0.0598]], "relaxed_in": "r²SCAN", "starting_structure": "a calculated one from the Materials Project"}, "ground_state": {"method": "r²SCAN", "program": "dft", "energy_above_hull_meV_per_atom": 0, "magnetic_order": "none"}, "notes_on_the_results": {"notes": ["The bands have a gap of 2.52 eV, against a gap of 2.53 eV without spin–orbit coupling.", "Within 0.3 eV of their top, the valence bands have maxima at a point near k = (0.01, 0.14, −0.25) (2 valleys), at a point near k = (0.26, 0.5, 0.39) (2 valleys, 0.03 eV lower), at the zone-boundary point k = (0, 0.5, 0) (one valley, 0.04 eV lower), at a point near k = (0.21, 0.5, 0.32) (2 valleys, 0.16 eV lower) and further off at other points. Here k is in the reciprocal axes of the conventional cell. Valleys with a barrier of under 15 meV between them count as one.", "The highest power factor is sought among the dopings of 10¹⁷ to 10²¹ per cm³ that give the coefficient the carriers' own sign, and leave the Fermi level within 0.5 eV of the gap. At 300, 600 and 900 K it is still rising at one of those limits."], "on_the_method": {"known_error": "In our only tests with gaps over 1 eV in r²SCAN, on three oxides and TiCoSb, whose gaps reach 2.2 eV, it fell short of all 14 measured coefficients, typically by a third."}}, "run_times": {"this_property": ["r²SCAN+SOC single point with band energies, 3 runs (12 atoms, 72 k-points): from 10 s (bands at 14 k-points) to 43 s (bands at 295 k-points) on 16 vCPUs (AMD EPYC), summing to 70 s.", "BoltzTraP2, band interpolation and Boltzmann transport (12 atoms, 14 bands, 366 irreducible k-points): 10 s on 4 vCPUs (AMD EPYC).", "BoltzTraP2, band interpolation and search for valleys (12 atoms, 14 bands, 366 irreducible k-points): 6 s on 4 vCPUs (AMD EPYC).", "Together these used 20 vCPU-minutes."]}}